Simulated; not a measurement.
{"material": "amorphous SiO₂/largely crystalline HfO₂ with an oxide layer of 75% Sr and 25% Ho", "family": "dipole layers between amorphous silica and largely crystalline hafnia", "design": {"dopant": "Sr", "codopant": "Ho", "share": 25}, "added_cations_1e14_per_cm2": {"Ho": 1.81, "Sr": 5.44}, "method": "Learned potentials made this structure. NEP89 quenched the two films, and PET-MAD relaxed them, and then, with every mass set to 25 u, melted the middle of the stack at 5000 K, held it at 3200 K for 4.5 ps, cooled it to 1400 K in 9 ps and then to 100 K, and relaxed it. r²SCAN in our DFT code at 500 eV (PAW, Γ point, dipole correction) then relaxed it for up to 12 steps, towards 0.12 eV/Å. Atoms tagged 0 stayed where the potentials put them, and those tagged 2 moved as one body. The undoped stacks' and crystalline oxides' values were calculated beforehand in our DFT code, with the same PAW files. A threshold shift is the vacuum step of a blank, which is the same stack with a layer of HfO₂, less this stack's. The learned potential is poor for open 4f shells, so it melted Y in place of Ho, and only the DFT relaxation tells the two apart. There Ho is trivalent, with its 4f electrons held in the core, so their levels are left out of the gap.", "check_against_measurements": "This method missed its check: for six elements, differences between mean shifts were 0.32 V off, where 0.25 was allowed and predicting no change gives 0.44. That supports a large change's direction, and not its size. The other quantities are unchecked. No measured shift was compared for Ho. Measured with Sr alone, in other stacks: the most negative of five caps of unknown dose (Kirsch et al., Applied Physics Letters, 2008), whose shifts were 0.25 to 0.6 V in size (Sivasubramani et al., VLSI Symposium 2007).", "limits": "There is no silicon channel, gate metal or fixed charge, and the layer was put at the interface by hand. The potentials have no explicit long-range electrostatics. PET-MAD's energies favour large dipoles more than r²SCAN's do, so it probably exaggerates differences between layers. The slab's free faces can set its gap. The melt's height is fixed by an assumed volume for each oxide, which the added thickness mostly repeats.", "note": "This is one small glass. Its step scatters from glass to glass by 0.6 to 1.2 V, depending on the layer, so only the mean of many is a prediction. A state's shares are as our DFT code divides it among the atoms, and another division would give other shares.", "caution": "Some of these results are doubtful; see the notes after them.", "zero_of_the_shifts": "The blank only adds HfO₂ to HfO₂, which should shift nothing, yet its vacuum step lies 0.26 ± 0.05 V from that of the stack with no layer, for an unknown cause. So the zero of these shifts is unsure by about that much, and those from the blank were mostly more negative than the measured ones.", "threshold_shift_of_all_cells_V": {"mean": -0.954, "standard_error": 0.081, "cells": 128, "mean_from_the_stack_with_no_layer": -0.689}, "r2SCAN": {"vacuum_step_hafnia_less_silica_eV": 0.279, "slab_gap_eV": 3.772, "highest_filled_state_shares": {"O": 0.96, "Si": 0.0, "Hf": 0.04, "Ho": 0.0, "Sr": 0.0}, "lowest_empty_state_shares": {"O": 0.69, "Si": 0.21, "Hf": 0.02, "Ho": 0.03, "Sr": 0.06}, "threshold_shift_V": -1.248, "largest_force_left_eV_per_angstrom": 0.104, "dopants": {"Ho": {"effective_coordination_number": 4.71, "oxygen_bond_angstrom": 2.188, "share_of_its_oxygens_on_Si": 0.7, "share_of_its_oxygens_on_Hf": 0.3}, "Sr": {"effective_coordination_number": 5.53, "oxygen_bond_angstrom": 2.529, "share_of_its_oxygens_on_Si": 0.67, "share_of_its_oxygens_on_Hf": 0.44}}, "Si_O_Si_bridges": 41, "oxygens_on_one_Si": 14, "O_O_bonds": 0}, "structure_from_the_learned_potentials": {"cell_angstrom": [10.5, 10.5, 29.0], "elements": "O O O Si O O Si O O Si Si Si O O Si Si O Si O Si O Si Si Si O O Si O Si O O O Si Si O O Si O O Si O O Si O O O O O O O O O O Si O Si Si O O Si O O O O O O O O Si O O O O Hf Hf O O O O O O O O Hf Hf O O Hf O O O Hf O O O O Hf Hf O O O O Hf O Hf O O O Hf O Hf Hf O O O O O Hf Hf Hf O O O Hf Hf O O Hf O Hf O O O Hf O Hf O O O O Hf O Hf O O O O Ho Sr O Sr O O O Sr Sr O Ho Sr Sr O", "tags": "01101111001111000100001000001101110101111011110100001100111001111000101021211221222121121211111111222211122221221211122112212211122222112112221111111111111111111", "positions_angstrom": [[9.99, 1.163, 5.296], [5.06, 0.761, 13.549], [1.714, 6.617, 13.818], [6.334, 0.602, 7.086], [0.041, 8.392, 9.2], [6.179, 5.571, 11.9], [7.078, 4.143, 11.94], [7.826, 9.712, 13.381], [8.33, 4.993, 7.789], [7.31, 4.896, 9.053], [10.481, 1.708, 9.155], [3.685, 7.585, 9.172], [7.344, 0.831, 11.322], [0.438, 3.034, 9.948], [10.016, 8.405, 7.677], [2.273, 7.023, 6.906], [2.165, 5.665, 6.008], [6.091, 6.83, 10.807], [5.89, 4.426, 8.372], [10.462, 2.546, 6.085], [2.137, 4.033, 8.078], [7.879, 7.685, 5.863], [2.206, 2.548, 12.233], [8.198, 4.75, 6.172], [9.816, 9.944, 7.176], [5.176, 10.099, 6.534], [4.969, 8.501, 6.756], [7.59, 0.715, 6.068], [4.961, 2.349, 13.588], [7.106, 6.405, 9.618], [8.616, 7.689, 7.3], [3.477, 2.954, 13.202], [1.032, 10.217, 12.612], [8.461, 10.296, 12.062], [2.608, 6.528, 8.431], [7.537, 3.949, 10.351], [9.007, 10.452, 5.851], [2.042, 0.922, 12.308], [2.775, 3.076, 10.76], [7.864, 0.321, 9.808], [9.08, 6.91, 13.953], [3.49, 7.952, 6.312], [8.904, 5.9, 15.185], [9.973, 0.321, 12.694], [8.93, 1.445, 9.423], [5.14, 2.724, 15.165], [8.546, 9.016, 5.099], [5.981, 3.125, 12.579], [6.987, 0.029, 8.451], [0.841, 7.789, 6.955], [8.214, 6.169, 5.329], [1.482, 3.083, 5.725], [1.021, 9.11, 11.447], [2.526, 7.99, 14.084], [6.249, 7.796, 6.018], [5.566, 3.624, 6.973], [1.776, 3.978, 9.725], [6.329, 8.252, 11.4], [0.923, 0.402, 9.476], [2.477, 4.132, 6.493], [10.492, 2.224, 7.668], [8.409, 10.109, 16.638], [3.739, 8.064, 13.036], [2.716, 8.855, 9.539], [5.854, 8.729, 15.278], [5.664, 2.043, 7.286], [4.088, 3.887, 6.345], [4.992, 8.235, 8.345], [1.184, 9.333, 9.853], [6.736, 4.058, 5.925], [1.62, 5.329, 10.566], [9.41, 3.754, 5.742], [3.504, 0.55, 21.887], [5.567, 0.467, 19.804], [2.092, 5.806, 22.372], [7.323, 4.477, 18.096], [1.516, 9.319, 20.278], [8.713, 2.308, 23.851], [8.714, 9.304, 23.853], [9.22, 6.733, 16.588], [0.977, 0.557, 22.087], [6.228, 4.058, 22.087], [0.655, 9.307, 23.899], [4.97, 7.402, 16.402], [10.008, 0.556, 23.479], [10.189, 2.5, 18.82], [1.759, 5.828, 20.312], [2.093, 9.306, 22.372], [7.819, 2.474, 16.118], [8.714, 5.808, 23.854], [1.68, 0.384, 18.194], [8.334, 6.179, 18.446], [4.309, 0.328, 18.14], [6.252, 2.309, 20.357], [7.164, 5.948, 20.197], [6.863, 9.304, 20.222], [5.915, 4.164, 19.613], [9.143, 1.497, 17.297], [8.756, 7.551, 21.894], [3.463, 9.304, 23.845], [8.756, 0.552, 21.896], [0.654, 2.307, 23.9], [5.412, 7.461, 19.87], [1.492, 7.834, 18.183], [0.972, 4.061, 19.512], [6.229, 0.559, 22.086], [3.503, 4.054, 21.889], [0.975, 4.056, 22.084], [4.756, 7.556, 23.474], [10.087, 5.54, 19.105], [7.344, 9.308, 22.379], [2.091, 2.308, 22.371], [10.101, 4.765, 15.093], [5.902, 2.307, 23.9], [4.658, 5.668, 19.834], [8.439, 4.046, 12.765], [9.213, 7.914, 19.185], [4.756, 0.556, 23.472], [10.008, 4.056, 23.478], [0.627, 0.78, 19.786], [1.87, 2.338, 20.26], [0.978, 7.556, 22.086], [6.229, 7.558, 22.088], [6.236, 3.997, 16.371], [4.756, 4.056, 23.473], [5.903, 5.806, 23.901], [10.427, 1.557, 15.85], [7.997, 9.356, 18.487], [4.89, 5.51, 16.037], [7.343, 2.308, 22.378], [3.461, 2.305, 23.842], [3.463, 5.808, 23.843], [0.656, 5.805, 23.898], [10.008, 7.556, 23.478], [4.345, 9.243, 20.145], [0.568, 7.382, 19.826], [3.505, 7.552, 21.887], [5.082, 3.338, 17.967], [6.709, 7.6, 18.043], [8.753, 4.055, 21.896], [7.343, 5.807, 22.38], [5.903, 9.309, 23.9], [2.923, 9.321, 18.677], [7.462, 5.216, 15.343], [1.451, 9.337, 13.94], [4.461, 6.746, 10.343], [0.918, 3.267, 12.871], [5.621, 9.222, 13.168], [3.47, 5.528, 12.301], [3.081, 7.938, 15.625], [2.998, 2.24, 17.232], [8.707, 9.599, 10.574], [1.893, 4.192, 17.864], [4.166, 7.767, 18.16], [6.086, 0.53, 16.108], [1.415, 6.039, 16.461], [6.922, 0.613, 18.379], [9.653, 2.852, 14.289], [10.402, 5.636, 12.337], [9.558, 8.986, 14.979], [9.486, 0.079, 18.957]]}, "structure_after_r2SCAN": {"cell_angstrom": [10.5, 10.5, 29.0], "elements": "O O O Si O O Si O O Si Si Si O O Si Si O Si O Si O Si Si Si O O Si O Si O O O Si Si O O Si O O Si O O Si O O O O O O O O O O Si O Si Si O O Si O O O O O O O O Si O O O O Hf Hf O O O O O O O O Hf Hf O O Hf O O O Hf O O O O Hf Hf O O O O Hf O Hf O O O Hf O Hf Hf O O O O O Hf Hf Hf O O O Hf Hf O O Hf O Hf O O O Hf O Hf O O O O Hf O Hf O O O O Ho Sr O Sr O O O Sr Sr O Ho Sr Sr O", "tags": "01101111001111000100001000001101110101111011110100001100111001111000101021211221222121121211111111222211122221221211122112212211122222112112221111111111111111111", "positions_angstrom": [[9.99, 1.163, 5.296], [4.91, 0.888, 13.479], [1.642, 6.729, 13.749], [6.334, 0.602, 7.086], [0.026, 8.434, 9.2], [6.141, 5.645, 11.879], [6.992, 4.204, 11.921], [7.678, 9.833, 13.377], [8.33, 4.993, 7.789], [7.31, 4.896, 9.053], [10.469, 1.737, 9.162], [3.668, 7.605, 9.165], [7.277, 0.88, 11.27], [0.375, 3.092, 9.927], [10.016, 8.405, 7.677], [2.273, 7.023, 6.906], [2.165, 5.665, 6.008], [6.067, 6.884, 10.781], [5.89, 4.426, 8.372], [10.462, 2.546, 6.085], [2.137, 4.033, 8.078], [7.879, 7.685, 5.863], [2.072, 2.657, 12.235], [8.198, 4.75, 6.172], [9.816, 9.944, 7.176], [5.176, 10.099, 6.534], [4.969, 8.501, 6.756], [7.59, 0.715, 6.068], [4.829, 2.474, 13.526], [7.082, 6.418, 9.597], [8.616, 7.689, 7.3], [3.336, 3.086, 13.199], [0.936, 10.3, 12.584], [8.362, 10.35, 12.062], [2.608, 6.528, 8.431], [7.514, 3.969, 10.355], [9.007, 10.452, 5.851], [1.916, 1.032, 12.298], [2.692, 3.123, 10.761], [7.845, 0.329, 9.805], [8.988, 7.128, 13.82], [3.49, 7.952, 6.312], [8.755, 6.154, 15.073], [9.873, 0.347, 12.659], [8.926, 1.434, 9.408], [5.049, 2.902, 15.076], [8.546, 9.016, 5.099], [5.838, 3.206, 12.474], [6.987, 0.029, 8.451], [0.841, 7.789, 6.955], [8.214, 6.169, 5.329], [1.482, 3.083, 5.725], [1.006, 9.183, 11.43], [2.43, 8.116, 14.017], [6.249, 7.796, 6.018], [5.566, 3.624, 6.973], [1.727, 4.026, 9.721], [6.271, 8.319, 11.356], [0.936, 0.448, 9.46], [2.477, 4.132, 6.493], [10.492, 2.224, 7.668], [8.2, 10.356, 16.528], [3.626, 8.211, 12.947], [2.699, 8.881, 9.506], [5.674, 8.918, 15.156], [5.664, 2.043, 7.286], [4.088, 3.887, 6.345], [4.992, 8.235, 8.345], [1.177, 9.38, 9.844], [6.736, 4.058, 5.925], [1.562, 5.388, 10.537], [9.41, 3.754, 5.742], [3.318, 0.88, 21.744], [5.426, 0.792, 19.648], [1.905, 6.136, 22.229], [7.175, 4.735, 17.984], [1.358, 9.627, 20.139], [8.526, 2.638, 23.708], [8.528, 9.634, 23.71], [9.059, 7.026, 16.454], [0.79, 0.887, 21.943], [6.041, 4.388, 21.944], [0.468, 9.638, 23.755], [4.859, 7.605, 16.335], [9.822, 0.886, 23.336], [9.962, 2.78, 18.768], [1.563, 6.143, 20.162], [1.906, 9.636, 22.229], [7.704, 2.756, 15.964], [8.527, 6.138, 23.711], [1.576, 0.728, 18.1], [8.154, 6.462, 18.313], [4.219, 0.592, 17.947], [6.046, 2.633, 20.225], [6.976, 6.268, 20.05], [6.68, 9.618, 20.076], [5.733, 4.488, 19.494], [8.926, 1.759, 17.264], [8.57, 7.881, 21.751], [3.276, 9.634, 23.702], [8.57, 0.882, 21.752], [0.468, 2.637, 23.756], [5.217, 7.783, 19.77], [1.298, 8.17, 18.045], [0.771, 4.359, 19.407], [6.042, 0.889, 21.943], [3.317, 4.384, 21.746], [0.789, 4.386, 21.941], [4.57, 7.886, 23.33], [9.919, 5.838, 18.924], [7.158, 9.638, 22.236], [1.904, 2.638, 22.228], [9.946, 5.004, 15.031], [5.716, 2.637, 23.757], [4.477, 5.992, 19.697], [8.32, 4.142, 12.782], [9.026, 8.18, 19.066], [4.569, 0.886, 23.329], [9.822, 4.386, 23.335], [0.478, 1.082, 19.672], [1.694, 2.659, 20.131], [0.791, 7.886, 21.942], [6.043, 7.888, 21.945], [6.108, 4.236, 16.263], [4.57, 4.386, 23.33], [5.716, 6.136, 23.758], [10.252, 1.75, 15.846], [7.842, 9.63, 18.383], [4.745, 5.729, 15.883], [7.156, 2.638, 22.235], [3.275, 2.635, 23.699], [3.277, 6.138, 23.7], [0.47, 6.135, 23.755], [9.822, 7.886, 23.335], [4.166, 9.587, 20.013], [0.389, 7.705, 19.694], [3.319, 7.882, 21.744], [4.912, 3.651, 17.852], [6.536, 7.891, 17.888], [8.567, 4.385, 21.752], [7.157, 6.137, 22.237], [5.716, 9.639, 23.757], [2.771, 9.63, 18.538], [7.303, 5.497, 15.237], [1.348, 9.448, 13.917], [4.436, 6.769, 10.33], [0.779, 3.375, 12.852], [5.494, 9.363, 13.079], [3.407, 5.638, 12.323], [2.964, 8.106, 15.552], [2.869, 2.537, 17.09], [8.649, 9.61, 10.597], [1.681, 4.432, 17.75], [3.994, 8.052, 18.05], [5.931, 0.713, 16.004], [1.243, 6.304, 16.415], [6.855, 0.982, 18.279], [9.507, 3.073, 14.335], [10.316, 5.758, 12.32], [9.443, 9.193, 14.981], [9.38, 0.304, 18.812]]}, "notes_on_the_results": {"known_limit": "Where our DFT code holds a lanthanide's 4f shell in the core, it uses pslibrary's PAW files with an added f projector. That projector was set by agreement with VASP, so a repeat in VASP isn't wholly independent. "}, "run_times": ["melt and quench of 2 cells with the learned potential PET-MAD, 64 runs (161 atoms): 2,515 to 6,656 s each on 4 vCPUs (AMD EPYC, Intel Xeon).", "r²SCAN relaxation in our DFT code, 128 runs (161 atoms): 128 to 1,848 s each on 16 vCPUs (AMD EPYC, Intel Xeon).", "HSE06 single point in our DFT code, 4 runs (161 atoms): 502 to 836 s each on 16 vCPUs (AMD EPYC, Intel Xeon)."]}